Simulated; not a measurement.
{"formula": "C10H20N2O2", "space_group": "P-1", "property": "Bader charges", "method": {"name": "r²SCAN+rVV10, with Bader's analysis of the density", "program": "our DFT code", "known_error": "In our tests on over 100 crystals, our DFT code's and VASP's mean charges of an element differed by 0.01 e in the median, and by about 0.3 e at most, in perchlorates, where our DFT code's match a calculation with all the electrons."}, "notes": ["Sites are numbered by element in the order of the structure's list, and are given only where an element's atoms differ by 0.05 e or more.", "A Bader charge is not an oxidation state: in a salt it's usually smaller, and in an alloy it also counts how the atoms share the space.", "Our own script averages the atoms' charges, and gives any maximum of the density on a bond between two like atoms of a non-metal or metalloid to those atoms.", "The remaining notes are on the crystal's structure and ground state.", "In a crystal of molecules, the gap in r²SCAN+rVV10 was typically 35 to 45% narrower than by G₀W₀ in our tests."], "structure": {"cell": {"a": 4.637, "b": 9.429, "c": 12.887, "alpha": 79.2, "beta": 90.68, "gamma": 82.85}, "sites": [["C", "2i", 0.001, 0.2536, 0.4275], ["C", "2i", 0.0153, 0.2119, 0.2414], ["C", "2i", 0.0284, 0.1951, 0.0504], ["C", "2i", 0.1418, 0.835, 0.849], ["C", "2i", 0.1448, 0.8102, 0.6547], ["C", "2i", 0.1885, 0.9948, 0.8226], ["C", "2i", 0.3693, 0.3784, 0.7661], ["C", "2i", 0.4225, 0.1933, 0.5569], ["C", "2i", 0.469, 0.5509, 0.158], ["C", "2i", 0.4612, 0.6343, 0.3332], ["H", "2i", 0.086, 0.8316, 0.0166], ["H", "2i", 0.0196, 0.936, 0.1986], ["H", "2i", 0.0423, 0.3271, 0.218], ["H", "2i", 0.0634, 0.3095, 0.0303], ["H", "2i", 0.1524, 0.9262, 0.6259], ["H", "2i", 0.2852, 0.0275, 0.8908], ["H", "2i", 0.1589, 0.4433, 0.7418], ["H", "2i", 0.1934, 0.3906, 0.5511], ["H", "2i", 0.3322, 0.0175, 0.7567], ["H", "2i", 0.2331, 0.1499, 0.254], ["H", "2i", 0.3555, 0.7685, 0.863], ["H", "2i", 0.2535, 0.6108, 0.1354], ["H", "2i", 0.2418, 0.1289, 0.0605], ["H", "2i", 0.2915, 0.0664, 0.4567], ["H", "2i", 0.2652, 0.7128, 0.3154], ["H", "2i", 0.3669, 0.7547, 0.6671], ["H", "2i", 0.3247, 0.2703, 0.8048], ["H", "2i", 0.3953, 0.5287, 0.3681], ["H", "2i", 0.4394, 0.4397, 0.1947], ["H", "2i", 0.4125, 0.4541, 0.9143], ["O", "2i", 0.0805, 0.6236, 0.5564], ["O", "2i", 0.3719, 0.9018, 0.4078], ["N", "2i", 0.2371, 0.1658, 0.4785], ["N", "2i", 0.3636, 0.3202, 0.5882]], "relaxed_in": "r²SCAN+rVV10", "starting_structure": "a measured one from the Crystallography Open Database"}, "values": {"mean_charges_e": {"C": 0.39, "H": 0.06, "O": -1.25, "N": -1.33}, "charges_of_unlike_sites_e": {"C1": 1.5, "C2": 0.02, "C3": -0.02, "C4": 0.08, "C5": 0.0, "C6": -0.03, "C7": 0.04, "C8": 1.98, "C9": -0.02, "C10": 0.39, "H1": 0.0, "H2": 0.01, "H3": 0.0, "H4": -0.01, "H5": 0.05, "H6": -0.01, "H7": 0.01, "H8": 0.51, "H9": 0.02, "H10": 0.01, "H11": -0.01, "H12": 0.01, "H13": 0.0, "H14": 0.52, "H15": 0.05, "H16": 0.03, "H17": 0.0, "H18": 0.04, "H19": -0.01, "H20": 0.0}, "mean_basin_volumes_Å3": {"C": 7.9, "H": 6.5, "O": 16.5, "N": 13.2}}, "ground_state": {"method": "r²SCAN+rVV10", "program": "our DFT code", "energy_above_hull_meV_per_atom": 69, "magnetic_order": "none"}, "notes_on_the_results": {"notes": ["The remaining notes are on the crystal's structure and ground state.", "Its volume ends 7% smaller than in the measured structure from which it began. The calculation leaves out thermal and zero-point expansion."]}, "run_times": {"this_property": ["Our DFT code, r²SCAN+rVV10 single point with Bader charges (68 atoms, 96 k-points): 40 s on 16 vCPUs (AMD EPYC)."]}}